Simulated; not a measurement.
{"formula": "Ti4Cr2C3As3", "space_group": "C2/c", "property": "electric field gradients and quadrupole couplings", "method": {"name": "r²SCAN", "program": "dft", "known_error": "In our tests on 74 crystals, none a known magnet or with a U, 83 quadrupole couplings lay typically 10% from the measured ones, but small ones can be far off, and in four salts with nearly degenerate d orbitals Fe's Mössbauer splittings were mostly 1.6 to 3 times too large."}, "notes": ["The gradients are for atoms at rest. Vzz is the tensor's principal value of largest size. A coupling is the size of eQVzz/h, for the isotope's tabulated quadrupole moment Q (Stone, IAEA, INDC(NDS)-0833, 2021). A site's number counts its element's sites in the structure's order.", "The gradients are those of the magnetic state, whose order, uneven filling of the orbitals or slight distortion can give a site a gradient or an asymmetry that the structure's symmetry forbids. Where it makes a site's atoms differ, the largest is given. An NQR line leaves out the hyperfine field of that order, which would split it.", "The remaining notes are on the crystal's structure and ground state.", "r²SCAN puts the magnetic metals Cr, Fe and Co too low in energy beside many of their compounds, so one that has been made can seem unstable, most of all where that element is among its competing phases.", "r²SCAN can give a metal moments that are too large, or that the real one lacks, and can choose the wrong order."], "caution": "Some of these results are doubtful; see the notes after them.", "values": {"sites": {"Ti1": {"Vzz_1e21_V_per_m2": 0.5, "asymmetry": 0.68, "isotope": "49Ti", "quadrupole_coupling_size_MHz": 2.99, "highest_NQR_line_MHz": 0.61}, "Ti2": {"Vzz_1e21_V_per_m2": 0.5, "asymmetry": 0.68, "isotope": "49Ti", "quadrupole_coupling_size_MHz": 2.97, "highest_NQR_line_MHz": 0.605}, "Cr": {"Vzz_1e21_V_per_m2": 0.83, "asymmetry": 0.39, "isotope": "53Cr", "quadrupole_coupling_size_MHz": 3.0, "highest_NQR_line_MHz": 1.54}, "C1": {"Vzz_1e21_V_per_m2": 0.72, "asymmetry": 0.17}, "C2": {"Vzz_1e21_V_per_m2": -0.37, "asymmetry": 0.81}, "As1": {"Vzz_1e21_V_per_m2": 11.4, "asymmetry": 0.57, "Vzz_axis": "along b", "isotope": "75As", "quadrupole_coupling_size_MHz": 85.9, "highest_NQR_line_MHz": 45.2}, "As2": {"Vzz_1e21_V_per_m2": 11.1, "asymmetry": 0.51, "Vzz_axis": "at 48° to its shortest bond (to Cr)", "isotope": "75As", "quadrupole_coupling_size_MHz": 83.3, "highest_NQR_line_MHz": 43.4}}}, "structure": {"cell": {"a": 9.547, "b": 5.508, "c": 12.037, "beta": 105.28}, "sites": [["Ti", "8f", 0.1159, 0.0822, 0.0977], ["Ti", "8f", 0.2169, 0.0837, 0.4023], ["Cr", "8f", 0.0548, 0.4161, 0.9122], ["C", "4c", 0.25, 0.25, 0], ["C", "8f", 0.0837, 0.2487, 0.5], ["As", "4e", 0, 0.9005, 0.25], ["As", "8f", 0.1588, 0.4243, 0.2497]], "relaxed_in": "r²SCAN", "starting_structure": "a calculated one from the Open Quantum Materials Database"}, "ground_state": {"method": "r²SCAN", "program": "dft", "energy_above_hull_meV_per_atom": 92, "magnetic_order": "antiferromagnetic"}, "notes_on_the_results": {"notes": ["By Löwdin's projections, As1's p orbital along the axis of Vzz holds 1.15 electrons, and the two across it 1.30 each on average; As2's p orbital along the axis of Vzz holds 1.16 electrons, and the two across it 1.30 each on average. These counts move charge from anions to cations, so they compare only between sites with like neighbours, and to about 0.03 electron. In our tests an imbalance of under 0.2 electron followed the gradient poorly.", "At Ti1, Ti2, Cr, C1 and C2, a coarser mesh of k-points may change the gradient by up to a quarter, or by 0.04 × 10²¹ V/m² where it is small.", "Where the asymmetry is near 1, Vzz's sign and axis say little."]}, "run_times": {"this_property": ["r²SCAN single point with electric field gradients, 2 runs (24 atoms, spin-polarised): 4.8 min (288 k-points) and 10 min (720 k-points) on 16 vCPUs (Intel Xeon).", "r²SCAN single point (24 atoms, 288 k-points, spin-polarised): 2.3 min on 16 vCPUs (AMD EPYC).", "Together these used 4.7 vCPU-hours."]}}